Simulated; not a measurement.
{"formula": "K2Ni(CO3)2·4H2O", "space_group": "P2_1/c", "property": "magnetic ordering temperature, exchange couplings and magnons", "method": {"name": "r²SCAN+U+rVV10 (U = 2.4 eV on Ni) fit to collinear orders' energies, with a classical Monte Carlo", "program": "The DFT code and UppASD 6.0.2", "known_error": "On oxides and fluorides with a U it was mostly too low, and came within a quarter of the measured ordering temperature for 7 of 9 in our first test but only 1 of 11 in a second, where it gave 0.1 to 2 times the measured one, and it was far too high for a ferromagnetic iodide."}, "notes": ["These values belong to the calculated collinear order, which may well not be the real one, and another order would have others.", "The couplings are from the energies of collinear orders, with the relaxed crystal held. 13 runs were made, in cells of up to 92 atoms. The k-meshes have 12 to 24 points.", "The remaining notes are on the crystal's structure and ground state.", "In our tests on oxides of divalent Mn or Ni, the gap in r²SCAN with a U was mostly too narrow, by up to 1.8 eV.", "r²SCAN+U+rVV10 can choose the wrong magnetic order, or give one to a crystal that really has none."], "caution": "The crystal's structure or ground state is in some doubt; see the notes after the results.", "structure": {"cell": {"a": 6.586, "b": 6.122, "c": 12.02, "beta": 112.05}, "sites": [["K", "4e", 0.2329, 0.1367, 0.3156], ["Ni", "2a", 0, 0, 0], ["H", "4e", 0.1917, 0.654, 0.3602], ["H", "4e", 0.2032, 0.696, 0.9736], ["H", "4e", 0.3074, 0.1873, 0.5703], ["H", "4e", 0.429, 0.0905, 0.108], ["C", "4e", 0.2563, 0.6442, 0.1723], ["O", "4e", 0.101, 0.7224, 0.4012], ["O", "4e", 0.1212, 0.6948, 0.6493], ["O", "4e", 0.301, 0.1568, 0.0454], ["O", "4e", 0.3179, 0.5499, 0.2751], ["O", "4e", 0.3298, 0.5757, 0.0927]], "relaxed_in": "r²SCAN+U+rVV10 (U = 2.4 eV on Ni)", "starting_structure": "a measured one from the Crystallography Open Database"}, "values": {"curie_temperature_K": null}, "ground_state": {"method": "r²SCAN+U+rVV10", "program": "dft", "energy_above_hull_meV_per_atom": 0, "magnetic_order": "ferromagnetic", "kind_of_order_is_decided_in_this_method": false}, "notes_on_the_results": {"notes": ["They are fitted to E = −Σ J e·e over pairs of unit vectors, so a positive J favours parallel spins. There are 5 couplings, out to 9.0 Å, which take in those of longer bonds. Of the couplings, 1 is too small to tell from none, and taken as none. The fit misses the energies by 0.00 meV per spin, where those energies span 0.02 meV per spin. The spins are Ni 2.0 μB, by the orders' net moments.", "No coupling reaches 0.01 meV, so its spins are as good as free, and there are no values.", "The remaining notes are on the crystal's structure and ground state.", "The magnetic order is undecided, since the lowest states are too close to rank with confidence."]}, "run_times": {"this_property": ["r²SCAN+U+rVV10 single point, 13 runs (spin-polarised): from 15 s (46 atoms, 24 k-points) to 35 s (92 atoms, 12 k-points) on 16 vCPUs (AMD EPYC), summing to 5.6 min."]}}